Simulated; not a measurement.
{"formula": "Sr2Bi2O5", "space_group": "P2_1/m", "property": "point defect", "of": {"defect": "Li on Sr's site", "site": ["Sr", "2e", 0.1058, 0.25, 0.1495]}, "method": {"name": "r²SCAN supercell at one k-point, searched from several starting structures in PBEsol, corrected for its size, and set against HSE06's band edges", "program": "VASP 6.6.1, with our DFT code for the band edges and the permittivity, and pydefect 0.10.1 for the correction", "known_error": "Twenty-four acceptors' levels were 0.26 eV from measured ones on average, and mostly too deep, and localised holes were up to 0.8 eV too deep; formation energies were 0.5 eV off for Schottky and Frenkel pairs, nearly all in halides, and a like calculation of neutral oxygen vacancies was 0.8 eV off."}, "notes": ["Charges from +1 to −1 were calculated, in a supercell of 54 atoms whose images lie 9.7 Å apart. There, at one mean-value k-point, away from Γ, VASP relaxed eleven defect structures with PBEsol, and then, with r²SCAN, the best at each charge that the defect held. A relaxation stops, often at its first step in the second functional, once it is predicted to gain under 4 meV more in the first or 8 meV in the second, and that gain is counted. One that runs out of steps may have up to 50 meV left. The size correction (after Kumagai and Oba) uses a static permittivity of 8.6 to 10.5 by axis. Of two sites it is on the one that is lowest at a charge of −1, by 0.20 eV in PBEsol. Its other charges were started only there, and on another site its levels may differ.", "O₂ is taken as no richer than at 1000 K and 1 bar, and all else is at 0 K.", "Only the nearest neighbours are listed, so longer bonds may be left out. In such a compound of Bi, HSE06's gap may be too wide as well as too narrow, and the levels' depths err with it. The edges' error also passes into the formation energies of charged states, and of those with a shallow or localised carrier."], "caution": "Some of these results are doubtful; see the notes after them.", "structure": {"cell": {"a": 7.433, "b": 6.186, "c": 7.666, "beta": 104.49}, "sites": [["Sr", "2e", 0.1058, 0.25, 0.1495], ["Sr", "2e", 0.1325, 0.25, 0.6579], ["Bi", "2e", 0.617, 0.25, 0.0364], ["Bi", "2e", 0.6333, 0.25, 0.5256], ["O", "2e", 0.5162, 0.25, 0.7518], ["O", "4f", 0.1719, 0.5106, 0.4091], ["O", "4f", 0.1865, 0.5106, 0.9276]], "relaxed_in": "r²SCAN", "starting_structure": "a calculated one from the Materials Project"}, "values": {"host_band_gap_eV": 3.21, "stable_charges": [0, -1], "further_charges_may_be_stable": true, "transition_levels": [{"charges": "0/-1", "above_valence_band_eV": 1.3, "below_conduction_band_eV": 1.92, "kind": "hole localised at the defect"}], "formation_energy_with_fermi_level_at_valence_band_top_eV": {"0": 2.06, "-1": 3.36}, "formation_energy_with_fermi_level_in_mid_gap_eV": 1.75, "growth_for_these_energies": {"favours_the_defect": "most", "chemical_potentials_from_elements_at_0_K_eV": {"Li": -2.49, "Sr": -5.09}, "in_equilibrium_with": ["O₂ gas at 1000 K and 1 bar", "solid SrBi₂O₄ from the Materials Project", "solid Li₃BiO₃ from the Materials Project"]}, "unpaired_electrons": {"0": 1, "-1": 0}}, "ground_state": {"method": "r²SCAN", "program": "our DFT code", "energy_above_hull_meV_per_atom": 0, "magnetic_order": "none"}, "notes_on_the_results": {"notes": ["Aligned by the mean electrostatic potential, HSE06's valence-band top lies 0.42 eV below r²SCAN's, and its conduction-band bottom 0.13 eV above r²SCAN's, whose gap is 2.66 eV with the supercell's settings. These values leave out spin–orbit coupling, which narrows the ground state's gap by 0.06 eV. Unless it is said below, a deep level stays put while those edges move, so its depth changes by that edge's shift.", "At the level (0/−1) the hole is localised on and around one O (one with 1 Bi and 2 Sr neighbours). Its energy is taken from the orbital that it empties, in the distorted cell with that orbital filled, since r²SCAN would spread it out, and moves with the valence-band top from r²SCAN to HSE06. In our tests holes that spread this far over their neighbours came out 0.2 to 0.3 eV too deep in a cell of the usual size. It isn't known whether the defect can turn positive, since no starting structure put a second hole into the first one's distortion.", "At a charge of −1, it has 4 O at 2.23 to 2.33 Å, where Sr had 6 O at 2.51 to 2.57 Å (of which 2 O are now 3.15 to 3.19 Å away), and lies 0.5 Å off the site. At a charge of 0 the defect has the localised hole. 35% of its orbital is on one O, with 23% on one Bi and 25% in all on two more O, up to 4.4 Å away. The first O's bond to Bi, of 2.04 Å, lengthens by 0.07 Å, and its 2 bonds to Sr, of 2.47 to 2.51 Å, lengthen by between 0.04 and 0.10 Å. Of the atoms that hold it, one Bi and one O close from 3.47 to 2.35 Å.", "The following capture's numbers are only for information, and aren't settled, since the carrier is loosely trapped, and in GaN such a one's emission came out 0.8 eV too low. At a charge of 0 the defect can capture an electron from the conduction-band bottom, which frees 1.92 eV. The atoms then move, by 8.8 amu^½ Å in mass-weighted distance, and give 0.87 eV to phonons, so the emission peaks at 1.05 eV. Of that relaxation, 0.26 eV is the correction for the cell's size, mostly for the ions' polarisation beyond it. The motion and its forces are only those within the cell. By the forces that set off that motion, the phonons' mean energy is 45 meV, and so the Huang–Rhys factor is 19. That makes the band 0.47 eV wide at half its height in the cold, and 0.56 eV at 300 K. The two states' parabolas cross 0.31 eV up, which is the classical barrier to capture without light. Any error in HSE06's gap passes into these energies.", "With the Fermi level at the valence-band top, the formation energy is 3.18 eV at a charge of +1. By these runs that charge is never stable, and in a larger cell the defect may not keep it.", "The remaining notes are on the crystal's structure and ground state.", "Without spin–orbit coupling, a wide gap in r²SCAN of an oxide of Bi is typically within about 10% of the measured edge of absorption."]}, "run_times": {"this_property": ["Our DFT code, r²SCAN single point (18 atoms, 24 k-points): 19 s on 4 vCPUs (Intel Xeon Platinum 8259CL).", "Our DFT code, HSE06 single point with band energies (18 atoms, 24 k-points, bands at 3 k-points): 1.8 min on 16 vCPUs (AMD EPYC).", "Our DFT code, r²SCAN single point with band energies (18 atoms, 75 k-points, bands at 4 k-points): 19 s on 4 vCPUs (AMD EPYC).", "Our DFT code, r²SCAN DFPT Γ-point phonons, permittivity and Born charges with their ground state (18 atoms, 48 k-points, further k-points of its own for the field's response): 92 s on 16 vCPUs (AMD EPYC).", "pydefect, finite-size charge corrections, 20 runs: 2 to 4 s each on 4 vCPUs, summing to 50 s.", "Its runs, timed or not, include those on the perfect crystal, and any on an element, but not those behind its hull of competing phases."]}}